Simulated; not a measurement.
{"material": "amorphous Sr₀.₆Nd₀.₄O₁.₂ on 4H-SiC", "family": "amorphous insulators on GaN and silicon carbide", "design": {"channel": "4H-SiC", "host": "Sr", "guest": "Nd", "share": 0.4, "nitrogen": 0}, "what": "one periodic stack of amorphous Sr₀.₆Nd₀.₄O₁.₂ and 4H-SiC(0001), with two interfaces", "formula": "Nd16Sr24C120H24O60Si120", "method": "Quenched from the melt with the learned potential PET-MAD, and partly relaxed in r²SCAN (our DFT code) with the channel's inner planes held. The barriers use this stack's line-up, HSE06 edges for the channel, and dielectric-dependent PBE0 edges for the vibrating glass. The channel is two mirrored halves, whose backs are capped with hydrogen and face each other across a gap.", "check_against_measurements": {"summary": "Barriers for holes were compared with 18 photoemission values from three groups, mostly of simple oxides on GaN. A change of insulator within one group's values was 0.63 eV off, against 1.03 eV for predicting no change, but among the metal oxides alone it was hardly better than predicting no change. Barriers for electrons failed the same check (1.6 eV off, no better than no change), and oxynitrides, the interface's own dipole and the other properties are unchecked.", "properties": {"barrier for holes": {"bar": "missed, with an error in a change of 0.63 eV, where 0.5 was allowed and predicting no change gives 1.03", "least_change_taken_as_resolved": "0.65 eV"}}, "failed": {"barrier for electrons": "an error in a change of 1.63 eV, against a bar of 0.50 and 1.60 for predicting no change"}}, "known_limit": "Against 12 measured cases on GaN and SiC, ten of this method's conduction edges were within about 0.8 eV, as often high as low. MgO's was about 3 eV too low, and that of an oxide of Al and Ti 1.5 eV too high. So a change in the barrier for electrons between insulators was no better than predicting none. Where our DFT code holds a lanthanide's 4f shell in the core, it uses pslibrary's PAW files with an added f projector. That projector was set by agreement with VASP, so a repeat in VASP isn't wholly independent.", "caveats": ["The learned potential treated Nd as La. DFT has Nd with its 4f shell in the core, so the edges leave out any 4f levels.", "By our own rule, a cell is partly crystallised if its cations' strongest Bragg peak is over half a perfect crystal's. Glassy ones have 0.15 to 0.4 of it, and some lie between.", "The hybrid's gaps of these glasses can miss those of real films by about 2 eV either way. Silica's is 9.9 eV against a measured 8.9 (Afanas'ev and Stesmans, 2000), and MgO's barriers on GaN are 2.3 eV for holes and 0.1 for electrons, against a measured 1.2 and 2.8 (Supardan and colleagues, 2019)."], "quench_ps": 13.8, "partly_crystallised": false, "strongest_bragg_peak_of_the_cations": 0.3, "barriers_ev": {"electrons": -0.73, "holes": 2.072}, "r2scan_gap_at_one_k_point_ev": 0.982, "largest_force_left_ev_angstrom": 0.177, "structure_from_learned_potential": {"lattice_angstrom": [[9.228, 5.328, 0.0], [-9.228, 5.328, 0.0], [0.0, 0.0, 48.845]], "sites_fractional": [["Si", 0.0114, 0.5016, 0.5613], ["Si", 0.17, 0.8307, 0.5624], ["Si", 0.9934, 0.0068, 0.5617], ["Si", 0.1655, 0.3315, 0.5512], ["Si", 0.3366, 0.6684, 0.5617], ["Si", 0.3267, 0.161, 0.5626], ["Si", 0.4953, 0.4927, 0.5628], ["Si", 0.6649, 0.8332, 0.5613], ["Si", 0.5016, 0.003, 0.5633], ["Si", 0.6696, 0.3369, 0.5622], ["Si", 0.8355, 0.6684, 0.5636], ["Si", 0.8314, 0.1706, 0.5608], ["C", 0.1711, 0.6676, 0.5477], ["C", 0.3336, 0.9994, 0.549], ["C", 0.1646, 0.164, 0.5473], ["C", 0.3339, 0.4998, 0.548], ["C", 0.5003, 0.8352, 0.5487], ["C", 0.4973, 0.3296, 0.5493], ["C", 0.6647, 0.663, 0.5498], ["C", 0.8287, 0.0013, 0.5477], ["C", 0.6655, 0.1691, 0.5485], ["C", 0.8398, 0.5032, 0.5497], ["C", 0.0009, 0.8377, 0.5504], ["C", 0.9991, 0.3323, 0.5466], ["Si", 0.1676, 0.6676, 0.5096], ["Si", 0.334, 0.9999, 0.5103], ["Si", 0.1664, 0.1648, 0.5084], ["Si", 0.3347, 0.5012, 0.5087], ["Si", 0.4999, 0.8344, 0.51], ["Si", 0.4999, 0.3324, 0.5103], ["Si", 0.6667, 0.6656, 0.5104], ["Si", 0.8318, 0.9996, 0.5095], ["Si", 0.6655, 0.1665, 0.5099], ["Si", 0.8346, 0.5012, 0.5104], ["Si", 0.9997, 0.8337, 0.5106], ["Si", 0.9986, 0.3331, 0.5081], ["C", 0.1667, 0.5, 0.4967], ["C", 0.3333, 0.8333, 0.4967], ["C", 0.1667, 1.0, 0.4967], ["C", 0.3333, 0.3333, 0.4967], ["C", 0.5, 0.6667, 0.4967], ["C", 0.5, 0.1667, 0.4967], ["C", 0.6667, 0.5, 0.4967], ["C", 0.8333, 0.8333, 0.4967], ["C", 0.6667, 1.0, 0.4967], ["C", 0.8333, 0.3333, 0.4967], ["C", 0.0, 0.6667, 0.4967], ["C", 0.0, 0.1667, 0.4967], ["Si", 0.1667, 0.5, 0.458], ["Si", 0.3333, 0.8333, 0.458], ["Si", 0.1667, 1.0, 0.458], ["Si", 0.3333, 0.3333, 0.458], ["Si", 0.5, 0.6667, 0.458], ["Si", 0.5, 0.1667, 0.458], ["Si", 0.6667, 0.5, 0.458], ["Si", 0.8333, 0.8333, 0.458], ["Si", 0.6667, 1.0, 0.458], ["Si", 0.8333, 0.3333, 0.458], ["Si", 0.0, 0.6667, 0.458], ["Si", 0.0, 0.1667, 0.458], ["C", 0.1667, 0.6667, 0.445], ["C", 0.3333, 0.0, 0.445], ["C", 0.1667, 0.1667, 0.445], ["C", 0.3333, 0.5, 0.445], ["C", 0.5, 0.8333, 0.445], ["C", 0.5, 0.3333, 0.445], ["C", 0.6667, 0.6667, 0.445], ["C", 0.8333, 0.0, 0.445], ["C", 0.6667, 0.1667, 0.445], ["C", 0.8333, 0.5, 0.445], ["C", 0.0, 0.8333, 0.445], ["C", 0.0, 0.3333, 0.445], ["Si", 0.1667, 0.6667, 0.4064], ["Si", 0.3333, 0.0, 0.4064], ["Si", 0.1667, 0.1667, 0.4064], ["Si", 0.3333, 0.5, 0.4064], ["Si", 0.5, 0.8333, 0.4064], ["Si", 0.5, 0.3333, 0.4064], ["Si", 0.6667, 0.6667, 0.4064], ["Si", 0.8333, 0.0, 0.4064], ["Si", 0.6667, 0.1667, 0.4064], ["Si", 0.8333, 0.5, 0.4064], ["Si", 0.0, 0.8333, 0.4064], ["Si", 0.0, 0.3333, 0.4064], ["C", 1.0, 0.5, 0.3936], ["C", 0.1667, 0.8333, 0.3936], ["C", 0.0, 0.0, 0.3936], ["C", 0.1667, 0.3333, 0.3936], ["C", 0.3333, 0.6667, 0.3936], ["C", 0.3333, 0.1667, 0.3936], ["C", 0.5, 0.5, 0.3936], ["C", 0.6667, 0.8333, 0.3936], ["C", 0.5, 1.0, 0.3936], ["C", 0.6667, 0.3333, 0.3936], ["C", 0.8333, 0.6667, 0.3936], ["C", 0.8333, 0.1667, 0.3936], ["Si", 1.0, 0.5, 0.3549], ["Si", 0.1667, 0.8333, 0.3549], ["Si", 0.0, 0.0, 0.3549], ["Si", 0.1667, 0.3333, 0.3549], ["Si", 0.3333, 0.6667, 0.3549], ["Si", 0.3333, 0.1667, 0.3549], ["Si", 0.5, 0.5, 0.3549], ["Si", 0.6667, 0.8333, 0.3549], ["Si", 0.5, 1.0, 0.3549], ["Si", 0.6667, 0.3333, 0.3549], ["Si", 0.8333, 0.6667, 0.3549], ["Si", 0.8333, 0.1667, 0.3549], ["C", 0.1667, 0.6667, 0.3419], ["C", 0.3333, 0.0, 0.3419], ["C", 0.1667, 0.1667, 0.3419], ["C", 0.3333, 0.5, 0.3419], ["C", 0.5, 0.8333, 0.3419], ["C", 0.5, 0.3333, 0.3419], ["C", 0.6667, 0.6667, 0.3419], ["C", 0.8333, 0.0, 0.3419], ["C", 0.6667, 0.1667, 0.3419], ["C", 0.8333, 0.5, 0.3419], ["C", 0.0, 0.8333, 0.3419], ["C", 0.0, 0.3333, 0.3419], ["H", 0.1667, 0.6667, 0.32], ["H", 0.3333, 0.0, 0.32], ["H", 0.1667, 0.1667, 0.32], ["H", 0.3333, 0.5, 0.32], ["H", 0.5, 0.8333, 0.32], ["H", 0.5, 0.3333, 0.32], ["H", 0.6667, 0.6667, 0.32], ["H", 0.8333, 0.0, 0.32], ["H", 0.6667, 0.1667, 0.32], ["H", 0.8333, 0.5, 0.32], ["H", 0.0, 0.8333, 0.32], ["H", 0.0, 0.3333, 0.32], ["Si", 0.9961, 0.4995, 0.9984], ["Si", 0.1683, 0.835, 0.9985], ["Si", 0.9971, 0.9917, 0.999], ["Si", 0.1683, 0.3365, 0.999], ["Si", 0.3331, 0.6694, 0.9995], ["Si", 0.3333, 0.1725, 0.9973], ["Si", 0.5023, 0.5147, 1.0], ["Si", 0.6732, 0.837, 0.007], ["Si", 0.5074, 0.0033, 0.9988], ["Si", 0.6635, 0.3366, 0.9999], ["Si", 0.8319, 0.665, 0.0003], ["Si", 0.8365, 0.1664, 0.9994], ["C", 0.1656, 0.6671, 0.0119], ["C", 0.3378, 0.0043, 0.011], ["C", 0.1644, 0.1652, 0.0116], ["C", 0.3326, 0.5039, 0.0131], ["C", 0.5012, 0.8349, 0.0134], ["C", 0.4977, 0.34, 0.012], ["C", 0.6704, 0.6692, 0.0151], ["C", 0.8392, 0.0046, 0.0142], ["C", 0.6695, 0.1695, 0.0124], ["C", 0.8322, 0.4995, 0.0131], ["C", 0.0012, 0.8309, 0.0131], ["C", 0.0003, 0.335, 0.0122], ["Si", 0.1659, 0.6663, 0.0509], ["Si", 0.3342, 0.0012, 0.0505], ["Si", 0.1664, 0.1662, 0.0506], ["Si", 0.3327, 0.5002, 0.0514], ["Si", 0.4998, 0.8336, 0.0521], ["Si", 0.499, 0.3343, 0.0509], ["Si", 0.6673, 0.6665, 0.0528], ["Si", 0.8349, 0.0013, 0.0524], ["Si", 0.6672, 0.1674, 0.0511], ["Si", 0.8335, 0.4998, 0.0514], ["Si", 0.0007, 0.833, 0.0513], ["Si", 1.0, 0.3339, 0.0509], ["C", 0.1667, 0.5, 0.0643], ["C", 0.3333, 0.8333, 0.0643], ["C", 0.1667, 1.0, 0.0643], ["C", 0.3333, 0.3333, 0.0643], ["C", 0.5, 0.6667, 0.0643], ["C", 0.5, 0.1667, 0.0643], ["C", 0.6667, 0.5, 0.0643], ["C", 0.8333, 0.8333, 0.0643], ["C", 0.6667, 1.0, 0.0643], ["C", 0.8333, 0.3333, 0.0643], ["C", 0.0, 0.6667, 0.0643], ["C", 0.0, 0.1667, 0.0643], ["Si", 0.1667, 0.5, 0.1031], ["Si", 0.3333, 0.8333, 0.1031], ["Si", 0.1667, 1.0, 0.1031], ["Si", 0.3333, 0.3333, 0.1031], ["Si", 0.5, 0.6667, 0.1031], ["Si", 0.5, 0.1667, 0.1031], ["Si", 0.6667, 0.5, 0.1031], ["Si", 0.8333, 0.8333, 0.1031], ["Si", 0.6667, 1.0, 0.1031], ["Si", 0.8333, 0.3333, 0.1031], ["Si", 0.0, 0.6667, 0.1031], ["Si", 0.0, 0.1667, 0.1031], ["C", 0.1667, 0.6667, 0.116], ["C", 0.3333, 0.0, 0.116], ["C", 0.1667, 0.1667, 0.116], ["C", 0.3333, 0.5, 0.116], ["C", 0.5, 0.8333, 0.116], ["C", 0.5, 0.3333, 0.116], ["C", 0.6667, 0.6667, 0.116], ["C", 0.8333, 0.0, 0.116], ["C", 0.6667, 0.1667, 0.116], ["C", 0.8333, 0.5, 0.116], ["C", 0.0, 0.8333, 0.116], ["C", 0.0, 0.3333, 0.116], ["Si", 0.1667, 0.6667, 0.1547], ["Si", 0.3333, 0.0, 0.1547], ["Si", 0.1667, 0.1667, 0.1547], ["Si", 0.3333, 0.5, 0.1547], ["Si", 0.5, 0.8333, 0.1547], ["Si", 0.5, 0.3333, 0.1547], ["Si", 0.6667, 0.6667, 0.1547], ["Si", 0.8333, 0.0, 0.1547], ["Si", 0.6667, 0.1667, 0.1547], ["Si", 0.8333, 0.5, 0.1547], ["Si", 0.0, 0.8333, 0.1547], ["Si", 0.0, 0.3333, 0.1547], ["C", 1.0, 0.5, 0.1674], ["C", 0.1667, 0.8333, 0.1674], ["C", 0.0, 0.0, 0.1674], ["C", 0.1667, 0.3333, 0.1674], ["C", 0.3333, 0.6667, 0.1674], ["C", 0.3333, 0.1667, 0.1674], ["C", 0.5, 0.5, 0.1674], ["C", 0.6667, 0.8333, 0.1674], ["C", 0.5, 1.0, 0.1674], ["C", 0.6667, 0.3333, 0.1674], ["C", 0.8333, 0.6667, 0.1674], ["C", 0.8333, 0.1667, 0.1674], ["Si", 1.0, 0.5, 0.2062], ["Si", 0.1667, 0.8333, 0.2062], ["Si", 0.0, 0.0, 0.2062], ["Si", 0.1667, 0.3333, 0.2062], ["Si", 0.3333, 0.6667, 0.2062], ["Si", 0.3333, 0.1667, 0.2062], ["Si", 0.5, 0.5, 0.2062], ["Si", 0.6667, 0.8333, 0.2062], ["Si", 0.5, 1.0, 0.2062], ["Si", 0.6667, 0.3333, 0.2062], ["Si", 0.8333, 0.6667, 0.2062], ["Si", 0.8333, 0.1667, 0.2062], ["C", 0.1667, 0.6667, 0.2191], ["C", 0.3333, 0.0, 0.2191], ["C", 0.1667, 0.1667, 0.2191], ["C", 0.3333, 0.5, 0.2191], ["C", 0.5, 0.8333, 0.2191], ["C", 0.5, 0.3333, 0.2191], ["C", 0.6667, 0.6667, 0.2191], ["C", 0.8333, 0.0, 0.2191], ["C", 0.6667, 0.1667, 0.2191], ["C", 0.8333, 0.5, 0.2191], ["C", 0.0, 0.8333, 0.2191], ["C", 0.0, 0.3333, 0.2191], ["H", 0.1667, 0.6667, 0.241], ["H", 0.3333, 0.0, 0.241], ["H", 0.1667, 0.1667, 0.241], ["H", 0.3333, 0.5, 0.241], ["H", 0.5, 0.8333, 0.241], ["H", 0.5, 0.3333, 0.241], ["H", 0.6667, 0.6667, 0.241], ["H", 0.8333, 0.0, 0.241], ["H", 0.6667, 0.1667, 0.241], ["H", 0.8333, 0.5, 0.241], ["H", 0.0, 0.8333, 0.241], ["H", 0.0, 0.3333, 0.241], ["Sr", 0.4906, 0.1951, 0.6227], ["O", 0.2964, 0.9219, 0.7725], ["Sr", 0.4247, 0.7014, 0.878], ["O", 0.8106, 0.0385, 0.8461], ["O", 0.6603, 0.8988, 0.9056], ["O", 0.0612, 0.7073, 0.7248], ["Nd", 0.0077, 0.0964, 0.8137], ["O", 0.3504, 0.6913, 0.9664], ["O", 0.6755, 0.3493, 0.5954], ["O", 0.6593, 0.5628, 0.7297], ["Sr", 0.8795, 0.4917, 0.6225], ["Sr", 0.1123, 0.9666, 0.7503], ["O", 0.408, 0.2102, 0.7237], ["O", 0.8379, 0.1493, 0.9662], ["Nd", 0.8116, 0.8678, 0.8764], ["Nd", 0.6387, 0.6561, 0.6262], ["O", 0.8372, 0.6708, 0.5976], ["O", 0.7907, 0.2643, 0.7214], ["O", 0.5756, 0.8639, 0.6558], ["Sr", 0.7164, 0.7976, 0.753], ["O", 0.9746, 0.3007, 0.9087], ["Sr", 0.3785, 0.4009, 0.747], ["O", 0.653, 0.3346, 0.9669], ["Nd", 0.0173, 0.454, 0.6878], ["O", 0.9834, 0.4939, 0.9649], ["O", 0.1761, 0.8152, 0.5952], ["Nd", 0.6476, 0.4632, 0.8683], ["O", 0.9701, 0.9606, 0.9666], ["Sr", 0.7989, 0.2736, 0.809], ["O", 0.6153, 0.7133, 0.8507], ["Sr", 0.2317, 0.5158, 0.8074], ["O", 0.2054, 0.5614, 0.6564], ["O", 0.0278, 0.5228, 0.7839], ["O", 0.9105, 0.959, 0.7219], ["O", 0.1028, 0.6699, 0.9025], ["O", 0.2173, 0.4885, 0.7211], ["O", 0.8056, 0.0526, 0.7825], ["Sr", 0.3593, 0.0103, 0.9363], ["Sr", 0.0292, 0.4578, 0.8691], ["O", 0.5172, 0.5651, 0.9681], ["Sr", 0.9652, 0.1987, 0.7438], ["O", 0.5458, 0.1564, 0.6708], ["O", 0.3468, 0.6546, 0.5945], ["O", 0.1291, 0.9783, 0.833], ["O", 0.2956, 0.1461, 0.5953], ["O", 0.0947, 0.9791, 0.9023], ["Nd", 0.8018, 0.0314, 0.6248], ["O", 0.1074, 0.3144, 0.8372], ["O", 0.8487, 0.5307, 0.6732], ["O", 0.3335, 0.1811, 0.9639], ["O", 0.5058, 0.0091, 0.5967], ["Sr", 0.6008, 0.8761, 0.8137], ["Sr", 0.0718, 0.9194, 0.6208], ["Nd", 0.1986, 0.8652, 0.8716], ["Sr", 0.5488, 0.1235, 0.7505], ["O", 0.6476, 0.3242, 0.7811], ["O", 0.8464, 0.8437, 0.6484], ["Nd", 0.9249, 0.7817, 0.6876], ["Sr", 0.4063, 0.1554, 0.812], ["Sr", 0.2076, 0.4262, 0.6157], ["Nd", 0.6432, 0.1132, 0.8726], ["Sr", 0.0487, 0.1489, 0.9366], ["Nd", 0.6889, 0.0632, 0.6871], ["Sr", 0.1828, 0.5224, 0.934], ["Sr", 0.331, 0.9936, 0.6953], ["O", 0.2206, 0.6834, 0.8426], ["O", 0.4717, 0.8882, 0.7178], ["O", 0.3525, 0.4779, 0.9028], ["O", 0.4359, 0.2949, 0.8513], ["Nd", 0.607, 0.3891, 0.6927], ["O", 0.9078, 0.7613, 0.7757], ["O", 0.8109, 0.6544, 0.9678], ["O", 0.1395, 0.8858, 0.6659], ["O", 0.6685, 0.8367, 0.5948], ["O", 0.5243, 0.5052, 0.6651], ["O", 0.1749, 0.3469, 0.9662], ["Nd", 0.9705, 0.7476, 0.9335], ["O", 0.7765, 0.6576, 0.9], ["O", 0.6147, 0.2845, 0.9048], ["O", 0.4728, 0.4784, 0.596], ["Nd", 0.7969, 0.2984, 0.9367], ["O", 0.9857, 0.0382, 0.5942], ["Sr", 0.4204, 0.6446, 0.6846], ["Sr", 0.3459, 0.8079, 0.6273], ["Nd", 0.8454, 0.5382, 0.7557], ["O", 0.8929, 0.2301, 0.6627], ["O", 0.5533, 0.0627, 0.8299], ["Nd", 0.5858, 0.8099, 0.9493], ["O", 0.1678, 0.8359, 0.9653], ["O", 0.4144, 0.9426, 0.8902], ["O", 0.4363, 0.6678, 0.7751], ["O", 0.8417, 0.1953, 0.5934], ["O", 0.1629, 0.2097, 0.7742], ["O", 0.0423, 0.4901, 0.5934], ["Nd", 0.2775, 0.7137, 0.7465], ["Sr", 0.5018, 0.3989, 0.9365], ["O", 0.5273, 0.9929, 0.9656], ["Sr", 0.099, 0.7647, 0.8055], ["Sr", 0.2299, 0.2606, 0.8737], ["O", 0.7882, 0.3679, 0.8533]]}, "structure_after_r2scan": {"lattice_angstrom": [[9.228, 5.328, 0.0], [-9.228, 5.328, 0.0], [0.0, 0.0, 48.845]], "sites_fractional": [["Si", 0.01, 0.502, 0.5617], ["Si", 0.1733, 0.8316, 0.5615], ["Si", 0.9942, 0.0036, 0.5619], ["Si", 0.1645, 0.3304, 0.5509], ["Si", 0.3349, 0.6672, 0.5611], ["Si", 0.327, 0.1618, 0.562], ["Si", 0.4956, 0.4926, 0.5622], ["Si", 0.6644, 0.8292, 0.5621], ["Si", 0.5012, 0.0019, 0.563], ["Si", 0.6675, 0.3359, 0.5624], ["Si", 0.8387, 0.6662, 0.5628], ["Si", 0.8306, 0.1676, 0.5618], ["C", 0.1697, 0.6662, 0.5474], ["C", 0.335, 0.0006, 0.5484], ["C", 0.1636, 0.1633, 0.5473], ["C", 0.3333, 0.4985, 0.5476], ["C", 0.5011, 0.8341, 0.5489], ["C", 0.4973, 0.3296, 0.549], ["C", 0.6661, 0.6622, 0.5497], ["C", 0.8284, 0.999, 0.5485], ["C", 0.6663, 0.1687, 0.5489], ["C", 0.8383, 0.5003, 0.5494], ["C", 0.0028, 0.8367, 0.55], ["C", 0.9978, 0.331, 0.5472], ["Si", 0.1671, 0.6672, 0.5095], ["Si", 0.3345, 0.0003, 0.5101], ["Si", 0.1661, 0.1647, 0.5084], ["Si", 0.3343, 0.5007, 0.5085], ["Si", 0.5002, 0.8344, 0.5102], ["Si", 0.5001, 0.3323, 0.5102], ["Si", 0.6669, 0.6655, 0.5105], ["Si", 0.8313, 0.9991, 0.51], ["Si", 0.6658, 0.1664, 0.5103], ["Si", 0.8345, 0.5005, 0.5104], ["Si", 0.0001, 0.8337, 0.5106], ["Si", 0.9981, 0.3327, 0.5084], ["C", 0.1667, 0.5, 0.4967], ["C", 0.3333, 0.8333, 0.4967], ["C", 0.1667, 1.0, 0.4967], ["C", 0.3333, 0.3333, 0.4967], ["C", 0.5, 0.6667, 0.4967], ["C", 0.5, 0.1667, 0.4967], ["C", 0.6667, 0.5, 0.4967], ["C", 0.8333, 0.8333, 0.4967], ["C", 0.6667, 1.0, 0.4967], ["C", 0.8333, 0.3333, 0.4967], ["C", 0.0, 0.6667, 0.4967], ["C", 0.0, 0.1667, 0.4967], ["Si", 0.1667, 0.5, 0.458], ["Si", 0.3333, 0.8333, 0.458], ["Si", 0.1667, 1.0, 0.458], ["Si", 0.3333, 0.3333, 0.458], ["Si", 0.5, 0.6667, 0.458], ["Si", 0.5, 0.1667, 0.458], ["Si", 0.6667, 0.5, 0.458], ["Si", 0.8333, 0.8333, 0.458], ["Si", 0.6667, 1.0, 0.458], ["Si", 0.8333, 0.3333, 0.458], ["Si", 0.0, 0.6667, 0.458], ["Si", 0.0, 0.1667, 0.458], ["C", 0.1667, 0.6667, 0.445], ["C", 0.3333, 0.0, 0.445], ["C", 0.1667, 0.1667, 0.445], ["C", 0.3333, 0.5, 0.445], ["C", 0.5, 0.8333, 0.445], ["C", 0.5, 0.3333, 0.445], ["C", 0.6667, 0.6667, 0.445], ["C", 0.8333, 0.0, 0.445], ["C", 0.6667, 0.1667, 0.445], ["C", 0.8333, 0.5, 0.445], ["C", 0.0, 0.8333, 0.445], ["C", 0.0, 0.3333, 0.445], ["Si", 0.1667, 0.6667, 0.4064], ["Si", 0.3333, 0.0, 0.4064], ["Si", 0.1667, 0.1667, 0.4064], ["Si", 0.3333, 0.5, 0.4064], ["Si", 0.5, 0.8333, 0.4064], ["Si", 0.5, 0.3333, 0.4064], ["Si", 0.6667, 0.6667, 0.4064], ["Si", 0.8333, 0.0, 0.4064], ["Si", 0.6667, 0.1667, 0.4064], ["Si", 0.8333, 0.5, 0.4064], ["Si", 0.0, 0.8333, 0.4064], ["Si", 0.0, 0.3333, 0.4064], ["C", 1.0, 0.5, 0.3936], ["C", 0.1667, 0.8333, 0.3936], ["C", 0.0, 0.0, 0.3936], ["C", 0.1667, 0.3333, 0.3936], ["C", 0.3333, 0.6667, 0.3936], ["C", 0.3333, 0.1667, 0.3936], ["C", 0.5, 0.5, 0.3936], ["C", 0.6667, 0.8333, 0.3936], ["C", 0.5, 1.0, 0.3936], ["C", 0.6667, 0.3333, 0.3936], ["C", 0.8333, 0.6667, 0.3936], ["C", 0.8333, 0.1667, 0.3936], ["Si", 1.0, 0.5, 0.3549], ["Si", 0.1667, 0.8333, 0.3549], ["Si", 0.0, 0.0, 0.3549], ["Si", 0.1667, 0.3333, 0.3549], ["Si", 0.3333, 0.6667, 0.3549], ["Si", 0.3333, 0.1667, 0.3549], ["Si", 0.5, 0.5, 0.3549], ["Si", 0.6667, 0.8333, 0.3549], ["Si", 0.5, 1.0, 0.3549], ["Si", 0.6667, 0.3333, 0.3549], ["Si", 0.8333, 0.6667, 0.3549], ["Si", 0.8333, 0.1667, 0.3549], ["C", 0.1667, 0.6667, 0.3419], ["C", 0.3333, 0.0, 0.3419], ["C", 0.1667, 0.1667, 0.3419], ["C", 0.3333, 0.5, 0.3419], ["C", 0.5, 0.8333, 0.3419], ["C", 0.5, 0.3333, 0.3419], ["C", 0.6667, 0.6667, 0.3419], ["C", 0.8333, 0.0, 0.3419], ["C", 0.6667, 0.1667, 0.3419], ["C", 0.8333, 0.5, 0.3419], ["C", 0.0, 0.8333, 0.3419], ["C", 0.0, 0.3333, 0.3419], ["H", 0.1667, 0.6667, 0.32], ["H", 0.3333, 0.0, 0.32], ["H", 0.1667, 0.1667, 0.32], ["H", 0.3333, 0.5, 0.32], ["H", 0.5, 0.8333, 0.32], ["H", 0.5, 0.3333, 0.32], ["H", 0.6667, 0.6667, 0.32], ["H", 0.8333, 0.0, 0.32], ["H", 0.6667, 0.1667, 0.32], ["H", 0.8333, 0.5, 0.32], ["H", 0.0, 0.8333, 0.32], ["H", 0.0, 0.3333, 0.32], ["Si", 0.9986, 0.5024, 0.9984], ["Si", 0.1701, 0.8374, 0.9979], ["Si", 0.9917, 0.9896, 0.9984], ["Si", 0.1635, 0.3343, 0.9986], ["Si", 0.3367, 0.6717, 0.9993], ["Si", 0.3325, 0.1741, 0.9965], ["Si", 0.4988, 0.513, 0.9992], ["Si", 0.6689, 0.8341, 0.0127], ["Si", 0.5067, 0.0047, 0.9996], ["Si", 0.6644, 0.3334, 0.0], ["Si", 0.8309, 0.6633, 0.9995], ["Si", 0.8321, 0.1655, 1.0], ["C", 0.1679, 0.6692, 0.0114], ["C", 0.3372, 0.0054, 0.0108], ["C", 0.1616, 0.1638, 0.0108], ["C", 0.33, 0.5019, 0.0125], ["C", 0.5014, 0.8358, 0.0141], ["C", 0.4987, 0.3403, 0.0112], ["C", 0.6687, 0.6674, 0.0146], ["C", 0.8352, 0.0023, 0.0141], ["C", 0.6681, 0.1686, 0.0133], ["C", 0.8325, 0.4994, 0.0127], ["C", 1.0, 0.8305, 0.0121], ["C", 0.9979, 0.3346, 0.012], ["Si", 0.1662, 0.6663, 0.0506], ["Si", 0.3342, 0.002, 0.0503], ["Si", 0.1661, 0.1656, 0.0502], ["Si", 0.3316, 0.4992, 0.0511], ["Si", 0.4984, 0.8336, 0.053], ["Si", 0.4987, 0.3342, 0.0505], ["Si", 0.6671, 0.6648, 0.0532], ["Si", 0.8354, 0.002, 0.0531], ["Si", 0.6669, 0.1677, 0.0515], ["Si", 0.8339, 0.4999, 0.0511], ["Si", 0.001, 0.8327, 0.0508], ["Si", 0.9993, 0.3342, 0.0509], ["C", 0.1667, 0.5, 0.0643], ["C", 0.3333, 0.8333, 0.0643], ["C", 0.1667, 1.0, 0.0643], ["C", 0.3333, 0.3333, 0.0643], ["C", 0.5, 0.6667, 0.0643], ["C", 0.5, 0.1667, 0.0643], ["C", 0.6667, 0.5, 0.0643], ["C", 0.8333, 0.8333, 0.0643], ["C", 0.6667, 1.0, 0.0643], ["C", 0.8333, 0.3333, 0.0643], ["C", 0.0, 0.6667, 0.0643], ["C", 0.0, 0.1667, 0.0643], ["Si", 0.1667, 0.5, 0.1031], ["Si", 0.3333, 0.8333, 0.1031], ["Si", 0.1667, 1.0, 0.1031], ["Si", 0.3333, 0.3333, 0.1031], ["Si", 0.5, 0.6667, 0.1031], ["Si", 0.5, 0.1667, 0.1031], ["Si", 0.6667, 0.5, 0.1031], ["Si", 0.8333, 0.8333, 0.1031], ["Si", 0.6667, 1.0, 0.1031], ["Si", 0.8333, 0.3333, 0.1031], ["Si", 0.0, 0.6667, 0.1031], ["Si", 0.0, 0.1667, 0.1031], ["C", 0.1667, 0.6667, 0.116], ["C", 0.3333, 0.0, 0.116], ["C", 0.1667, 0.1667, 0.116], ["C", 0.3333, 0.5, 0.116], ["C", 0.5, 0.8333, 0.116], ["C", 0.5, 0.3333, 0.116], ["C", 0.6667, 0.6667, 0.116], ["C", 0.8333, 0.0, 0.116], ["C", 0.6667, 0.1667, 0.116], ["C", 0.8333, 0.5, 0.116], ["C", 0.0, 0.8333, 0.116], ["C", 0.0, 0.3333, 0.116], ["Si", 0.1667, 0.6667, 0.1547], ["Si", 0.3333, 0.0, 0.1547], ["Si", 0.1667, 0.1667, 0.1547], ["Si", 0.3333, 0.5, 0.1547], ["Si", 0.5, 0.8333, 0.1547], ["Si", 0.5, 0.3333, 0.1547], ["Si", 0.6667, 0.6667, 0.1547], ["Si", 0.8333, 0.0, 0.1547], ["Si", 0.6667, 0.1667, 0.1547], ["Si", 0.8333, 0.5, 0.1547], ["Si", 0.0, 0.8333, 0.1547], ["Si", 0.0, 0.3333, 0.1547], ["C", 1.0, 0.5, 0.1674], ["C", 0.1667, 0.8333, 0.1674], ["C", 0.0, 0.0, 0.1674], ["C", 0.1667, 0.3333, 0.1674], ["C", 0.3333, 0.6667, 0.1674], ["C", 0.3333, 0.1667, 0.1674], ["C", 0.5, 0.5, 0.1674], ["C", 0.6667, 0.8333, 0.1674], ["C", 0.5, 1.0, 0.1674], ["C", 0.6667, 0.3333, 0.1674], ["C", 0.8333, 0.6667, 0.1674], ["C", 0.8333, 0.1667, 0.1674], ["Si", 1.0, 0.5, 0.2062], ["Si", 0.1667, 0.8333, 0.2062], ["Si", 0.0, 0.0, 0.2062], ["Si", 0.1667, 0.3333, 0.2062], ["Si", 0.3333, 0.6667, 0.2062], ["Si", 0.3333, 0.1667, 0.2062], ["Si", 0.5, 0.5, 0.2062], ["Si", 0.6667, 0.8333, 0.2062], ["Si", 0.5, 1.0, 0.2062], ["Si", 0.6667, 0.3333, 0.2062], ["Si", 0.8333, 0.6667, 0.2062], ["Si", 0.8333, 0.1667, 0.2062], ["C", 0.1667, 0.6667, 0.2191], ["C", 0.3333, 0.0, 0.2191], ["C", 0.1667, 0.1667, 0.2191], ["C", 0.3333, 0.5, 0.2191], ["C", 0.5, 0.8333, 0.2191], ["C", 0.5, 0.3333, 0.2191], ["C", 0.6667, 0.6667, 0.2191], ["C", 0.8333, 0.0, 0.2191], ["C", 0.6667, 0.1667, 0.2191], ["C", 0.8333, 0.5, 0.2191], ["C", 0.0, 0.8333, 0.2191], ["C", 0.0, 0.3333, 0.2191], ["H", 0.1667, 0.6667, 0.241], ["H", 0.3333, 0.0, 0.241], ["H", 0.1667, 0.1667, 0.241], ["H", 0.3333, 0.5, 0.241], ["H", 0.5, 0.8333, 0.241], ["H", 0.5, 0.3333, 0.241], ["H", 0.6667, 0.6667, 0.241], ["H", 0.8333, 0.0, 0.241], ["H", 0.6667, 0.1667, 0.241], ["H", 0.8333, 0.5, 0.241], ["H", 0.0, 0.8333, 0.241], ["H", 0.0, 0.3333, 0.241], ["Sr", 0.4792, 0.1825, 0.6226], ["O", 0.3409, 0.9266, 0.7757], ["Sr", 0.4304, 0.6754, 0.8781], ["O", 0.8519, 0.9857, 0.8467], ["O", 0.6512, 0.8623, 0.9088], ["O", 0.1148, 0.7248, 0.7243], ["Nd", 0.0335, 0.0594, 0.8128], ["O", 0.3705, 0.7061, 0.9668], ["O", 0.6671, 0.3471, 0.5958], ["O", 0.7406, 0.5668, 0.7278], ["Sr", 0.861, 0.3927, 0.6253], ["Sr", 0.1408, 0.9428, 0.751], ["O", 0.447, 0.223, 0.724], ["O", 0.8257, 0.1392, 0.9667], ["Nd", 0.8133, 0.8316, 0.8819], ["Nd", 0.6628, 0.6356, 0.6233], ["O", 0.8482, 0.6674, 0.5964], ["O", 0.8363, 0.2667, 0.7207], ["O", 0.5921, 0.8852, 0.6553], ["Sr", 0.75, 0.7611, 0.7547], ["O", 0.9094, 0.2175, 0.9054], ["Sr", 0.3737, 0.3869, 0.7452], ["O", 0.6589, 0.32, 0.967], ["Nd", 0.0454, 0.4444, 0.687], ["O", 0.9942, 0.5057, 0.9644], ["O", 0.19, 0.8217, 0.594], ["Nd", 0.672, 0.4345, 0.869], ["O", 0.9482, 0.9565, 0.9661], ["Sr", 0.828, 0.2287, 0.8137], ["O", 0.6286, 0.6701, 0.8552], ["Sr", 0.2595, 0.492, 0.8063], ["O", 0.2274, 0.5504, 0.6552], ["O", 0.1166, 0.5551, 0.7779], ["O", 0.9412, 0.9285, 0.7233], ["O", 0.089, 0.6299, 0.9043], ["O", 0.2576, 0.5048, 0.7178], ["O", 0.8325, 0.0082, 0.7846], ["Sr", 0.3825, 0.0297, 0.9362], ["Sr", 0.0516, 0.4199, 0.872], ["O", 0.5149, 0.5666, 0.9675], ["Sr", 0.9639, 0.1491, 0.7441], ["O", 0.5688, 0.1721, 0.6702], ["O", 0.3428, 0.6505, 0.5936], ["O", 0.1766, 0.9651, 0.8353], ["O", 0.2958, 0.1516, 0.5946], ["O", 0.0735, 0.9274, 0.9023], ["Nd", 0.8055, 0.0097, 0.6255], ["O", 0.1068, 0.2792, 0.8333], ["O", 0.8814, 0.5203, 0.674], ["O", 0.3333, 0.1867, 0.9632], ["O", 0.5044, 0.0074, 0.5963], ["Sr", 0.6395, 0.8451, 0.8169], ["Sr", 0.0637, 0.894, 0.6204], ["Nd", 0.2013, 0.828, 0.8739], ["Sr", 0.5775, 0.1282, 0.7504], ["O", 0.7316, 0.3197, 0.781], ["O", 0.8496, 0.8272, 0.6497], ["Nd", 0.9492, 0.7674, 0.6875], ["Sr", 0.4376, 0.1128, 0.8171], ["Sr", 0.2196, 0.4221, 0.6136], ["Nd", 0.6682, 0.0959, 0.8792], ["Sr", 0.0633, 0.1441, 0.9352], ["Nd", 0.6991, 0.0753, 0.686], ["Sr", 0.2105, 0.5348, 0.9364], ["Sr", 0.35, 0.9987, 0.6951], ["O", 0.234, 0.6596, 0.8454], ["O", 0.5022, 0.9084, 0.7181], ["O", 0.2763, 0.4341, 0.8961], ["O", 0.4579, 0.2797, 0.8521], ["Nd", 0.6404, 0.3972, 0.6925], ["O", 0.9478, 0.7417, 0.7781], ["O", 0.8058, 0.6456, 0.9668], ["O", 0.1628, 0.8881, 0.6647], ["O", 0.6679, 0.8229, 0.5958], ["O", 0.5562, 0.5061, 0.6647], ["O", 0.1579, 0.3399, 0.9656], ["Nd", 0.9829, 0.726, 0.9343], ["O", 0.7709, 0.611, 0.9046], ["O", 0.63, 0.2632, 0.9068], ["O", 0.4734, 0.4801, 0.5954], ["Nd", 0.8218, 0.3066, 0.9382], ["O", 0.9873, 0.0273, 0.5947], ["Sr", 0.4488, 0.6504, 0.681], ["Sr", 0.3472, 0.8023, 0.6264], ["Nd", 0.8989, 0.5239, 0.7554], ["O", 0.9036, 0.2255, 0.6591], ["O", 0.5976, 0.0335, 0.8344], ["Nd", 0.6241, 0.8457, 0.9537], ["O", 0.1746, 0.8439, 0.9646], ["O", 0.4181, 0.9277, 0.8921], ["O", 0.4615, 0.6321, 0.773], ["O", 0.8386, 0.1854, 0.595], ["O", 0.1719, 0.1899, 0.7727], ["O", 0.0386, 0.4907, 0.5939], ["Nd", 0.3124, 0.7103, 0.7457], ["Sr", 0.5739, 0.4382, 0.9379], ["O", 0.531, 0.9943, 0.9666], ["Sr", 0.1438, 0.7536, 0.8061], ["Sr", 0.235, 0.2217, 0.8696], ["O", 0.8044, 0.3343, 0.8555]]}, "definitions": "The barrier for holes is the channel's valence edge less the insulator's, and that for electrons is the insulator's conduction edge less the channel's. By our own rule, the glass's valence edge passes over one filled level for every 20 anions, which in oxides usually puts it 0.2 to 0.7 eV under the highest, and with nitrogen can put it further. Its conduction edge passes over up to as many empty levels that are spread over fewer than ten atoms.", "run_times": ["r²SCAN and HSE06 on the channel's crystal in our DFT code (8 atoms): 8 s on 16 vCPUs (Intel Xeon).", "melt, quench and vibrations of the glass with PET-MAD, 6 runs (99 atoms): 884 to 2,202 s each on 4 vCPUs (AMD EPYC, Intel Xeon).", "r²SCAN relaxation of the glass in our DFT code, 6 runs (99 atoms): 214 to 809 s each on 16 vCPUs (Intel Xeon).", "levels of the glass in our DFT code, once with HSE06 and twice with dielectric-dependent PBE0, 6 runs (99 atoms): 488 to 897 s each on 16 vCPUs (Intel Xeon).", "melt and quench of the insulator on the channel with PET-MAD, 10 runs (268 atoms): 510 to 2,412 s each on 16 vCPUs (AMD EPYC, Intel Xeon).", "r²SCAN relaxation of the stack in our DFT code, 10 runs (364 atoms): 278 to 794 s each on 16 vCPUs (Intel Xeon)."]}